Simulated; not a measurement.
{"formula": "PdCr2Te4", "space_group": "Fd-3m", "property": "magnetic ground state among collinear orders", "method": {"name": "r²SCAN+rVV10", "program": "dft", "known_error": "On metals of V to Ni other than oxides and halides in our tests, it told rightly whether a magnet has a net moment or is an antiferromagnet in 82 of 96, made strong magnets' net moments 14% too large on average, and gave moments to 13 of 22 that have no magnetic order. Its competing phases and elements may have used any of our builds. Put on one zero, their energies agreed within 0.13 meV per atom in nine of ten, but about one magnetic run in fifty ended in another state."}, "notes": ["The moments are spins alone, and a site's is that within a sphere whose radius is about 0.4 of its atom's shortest bond.", "The values with spin–orbit coupling rest on a further run, with no atom moved and the spins started along c. All the others leave it out.", "The polarisation is averaged over about 0.1 eV.", "Moments that are too large can reverse the polarisation's sign, as they do in iron.", "In our tests, without rVV10, r²SCAN made most magnetic metals' net moments too large, a few by over half. A weak moment can be several times too large, and even a large one may not be real."], "caution": "Some of these results are doubtful; see the notes after them.", "structure": {"origin_choice": 2, "cell": {"a": 11.232}, "sites": [["Pd", "8a", 0.125, 0.125, 0.125], ["Cr", "16d", 0.5, 0.5, 0.5], ["Te", "32e", 0.2587, 0.2587, 0.2587]], "relaxed_in": "r²SCAN+rVV10", "starting_structure": "a calculated one from the Alexandria database"}, "values": {"magnetic_order": "ferromagnetic", "kind_of_order_is_decided_in_this_method": true, "net_moment_μB_per_formula_unit": 5.55, "magnetisation_T": 0.36, "site_moments_μB": {"Pd": -0.17, "Cr": 3.08, "Te": -0.14}, "spin_polarisation_at_fermi_level_percent": 6, "with_spin_orbit": {"sizes_of_spin_moments_μB": {"Pd": 0.16, "Cr": 3.09}, "net_spin_moment_μB_per_formula_unit": 5.62}, "without_it_on_the_same_k_points": {"sizes_of_spin_moments_μB": {"Pd": 0.14, "Cr": 3.09}, "net_spin_moment_μB_per_formula_unit": 5.67}, "list_of_orders": [{"order": "parallel spins", "energy_meV_per_magnetic_atom": 0}, {"order": "spins opposed in 1/4 of the Cr–Cr pairs at 3.97 Å and half at 6.88 Å", "energy_meV_per_magnetic_atom": 30}, {"order": "spins opposed in 1/3 of the Cr–Cr pairs at 3.97 Å and 2/3 at 6.88 Å", "energy_meV_per_magnetic_atom": 35}, {"order": "spins opposed in 2/3 of the Cr–Cr pairs at 3.97 Å and 1/3 at 6.88 Å", "energy_meV_per_magnetic_atom": 84}]}, "ground_state": {"method": "r²SCAN+rVV10", "program": "dft", "energy_above_hull_meV_per_atom": 57}, "notes_on_the_results": {"notes": ["By their coarse meshes of k-points, the list's energies can be several meV off.", "The crystal's relaxation began in space group I4_1/amd with 14 atoms in the primitive cell, and ended within 0.03 Å of the higher symmetry of space group Fd-3m.", "This is the lowest state found from five collinear starts. The list's distances and energies, per Cr, are from rougher runs with fewer k-points, on the structure relaxed from parallel spins. With the two compared states relaxed and with the full k-points, the best other state lies 31 meV per Cr higher. The list leaves out further states, from +99 up."]}}